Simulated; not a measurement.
{"formula": "Mg2TiO2(BO3)", "space_group": "Pbam", "property": "band gap", "method": {"name": "HSE06, without phonons or spin–orbit coupling", "program": "dft", "known_error": "In our tests on seven magnetic oxides of Ti or V, HSE06's gap was 0.9 to 2.2 eV wider than the measured one."}, "notes": ["Whether the gap is direct is judged in the zone of the magnetic cell, which is twice as large as the crystal's primitive cell and folds its bands.", "Excitations within a partly filled d shell can absorb light far below this gap.", "The remaining notes are on the crystal's structure and ground state.", "r²SCAN+U can choose the wrong magnetic order, or give one to a crystal that really has none.", "A U can give moments to a compound with one d electron that really has none, as it does the metal SrVO₃, and VO₂, whose ions really pair."], "structure": {"cell": {"a": 9.278, "b": 12.378, "c": 3.057}, "sites": [["Mg", "2a", 0, 0, 0], ["Mg", "2d", 0, 0.5, 0.5], ["Mg", "4g", 0.0058, 0.2816, 0], ["Ti", "4h", 0.2407, 0.1153, 0.5], ["B", "4h", 0.223, 0.8605, 0.5], ["O", "4g", 0.1098, 0.1422, 0], ["O", "4g", 0.1142, 0.5784, 0], ["O", "4h", 0.1287, 0.3582, 0.5], ["O", "4h", 0.1463, 0.9568, 0.5], ["O", "4h", 0.1459, 0.7644, 0.5]], "relaxed_in": "r²SCAN+U (U = 1.4 eV on Ti)", "starting_structure": "a calculated one from the Materials Project"}, "values": {"band_gap_eV": 2.78, "gap_type": "indirect", "least_direct_gap_eV": 2.83, "sizes_of_the_largest_moments_within_atomic_spheres_μB": {"Ti": 0.69}}, "ground_state": {"method": "r²SCAN+U", "program": "dft", "energy_above_hull_meV_per_atom": 0, "band_gap_eV": 1.89, "magnetic_order": "antiferromagnetic"}, "run_times": {"this_property": ["HSE06 single point with band energies (72 atoms, 12 k-points, bands at 6 k-points, spin-polarised): 75 s on 32 vCPUs (AMD EPYC)."]}}